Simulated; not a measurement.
{"formula": "C8H18N8O4S2", "space_group": "P2_1/c", "property": "spin–orbit splittings at the band edges", "method": {"name": "r²SCAN with spin–orbit coupling", "program": "dft", "known_error": "In our tests on 11 semiconductors with no atom heavier than tellurium, r²SCAN's split-off energies were typically 5% under the measured ones (in Carrier and Wei, arXiv:cond-mat/0403409), while its gaps are usually too narrow, and its spin splittings have had only one test against measurement (Sakano et al., arXiv:1205.3005)."}, "notes": ["The bands, and so the gap, were made self-consistent with spin–orbit coupling, with no atom moved.", "The crystal has an inversion, which with time reversal keeps every level twofold, so no band's spins are split.", "Coordinates of k are in the reciprocal axes of the conventional cell.", "The remaining notes are on the crystal's structure and ground state.", "In a crystal of molecules, the gap in r²SCAN+rVV10 was typically 35 to 45% narrower than by G₀W₀ in our tests."], "structure": {"cell": {"a": 13.257, "b": 5.18, "c": 11.373, "beta": 108.39}, "sites": [["C", "4e", 0.053, 0.0487, 0.4971], ["C", "4e", 0.095, 0.2162, 0.0763], ["C", "4e", 0.232, 0.6306, 0.3028], ["C", "4e", 0.3561, 0.2133, 0.9175], ["H", "4e", 0.048, 0.098, 0.4018], ["H", "4e", 0.0885, 0.6556, 0.3367], ["H", "4e", 0.1137, 0.6022, 0.0255], ["H", "4e", 0.1068, 0.6222, 0.7297], ["H", "4e", 0.2203, 0.0898, 0.9461], ["H", "4e", 0.2598, 0.6243, 0.6788], ["H", "4e", 0.3098, 0.1501, 0.5602], ["H", "4e", 0.3649, 0.6544, 0.2544], ["H", "4e", 0.4269, 0.0144, 0.5472], ["O", "4e", 0.0423, 0.119, 0.1394], ["O", "4e", 0.1845, 0.1279, 0.0756], ["N", "4e", 0.1371, 0.726, 0.2903], ["N", "4e", 0.2662, 0.0623, 0.8879], ["N", "4e", 0.2894, 0.7208, 0.2357], ["N", "4e", 0.3616, 0.1277, 0.5112], ["S", "4e", 0.4477, 0.2081, 0.8435]], "relaxed_in": "r²SCAN+rVV10", "starting_structure": "a measured one from the Crystallography Open Database"}, "values": {"r²SCAN_gap_without_the_coupling_eV": 3.63, "r²SCAN_gap_with_the_coupling_eV": 3.63, "valence_top_at": "zone-boundary point k = (0.5, 0, 0)", "conduction_bottom_at": "near k = (0, 0.46, 0)", "valence_spin_splitting_meV": 0, "valence_spin_splitting_coefficient_α_eV_Å": 0, "conduction_spin_splitting_meV": 0, "conduction_spin_splitting_coefficient_α_eV_Å": 0}, "ground_state": {"method": "r²SCAN+rVV10", "program": "dft", "energy_above_hull_meV_per_atom": 70, "magnetic_order": "none"}, "notes_on_the_results": {"notes": ["Without the coupling, neither edge is a threefold level that lies clear of the other bands, so no split-off energy is given."]}, "run_times": {"this_property": ["r²SCAN single point, 2 runs (80 atoms): 6 s (16 k-points) and 51 s (60 k-points) on 16 vCPUs.", "r²SCAN single point with band energies, 3 runs (80 atoms, 16 k-points): from 10 s (bands at 9 k-points) to 27 s (bands at 44 k-points) on 16 vCPUs (AMD EPYC), summing to 53 s.", "r²SCAN+SOC single point with band energies (80 atoms, 16 k-points, with a search for the band edges over many further k-points): 22 s on 16 vCPUs (AMD EPYC).", "Together these used 35 vCPU-minutes."]}}